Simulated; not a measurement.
{"conductor": "Ru (hcp)", "grain_boundary": "asymmetric 22° boundary (10 -9 -1 7)/(5 -11 6 7)", "guest": "C", "series": ["One C atom in each repeat of the asymmetric 22° boundary (10 -9 -1 7)/(5 -11 6 7) of Ru (hcp)"], "method_of_the_energies": "Plane-wave PAW DFT in our DFT code, at 0 K, without vibrations or spin–orbit coupling. The periodic cell has 272 atoms, and two boundaries about 16 Å apart, which an inversion makes alike. r²SCAN relaxed its atoms (to 0.015 eV/Å, on a coarser mesh, and without the program's test for saddles) and its third vector. The energies are single points on a mesh of 18 k-points in the whole zone, in a single layer along the normal, with a Gaussian smearing of 0.15 eV extrapolated to none, and with the search for lower electronic states on. Those in PBEsol and RPBE are on r²SCAN's structures, scaled evenly to each method's own bulk volume. The plane waves fade out smoothly around 540 eV in r²SCAN, 510 eV in PBEsol and 510 eV in RPBE. The segregation energy is the cost of moving the guest to the boundary from the perfect crystal, so a negative one favours the boundary. In the perfect crystal the guest has the lowest of 3 forms that r²SCAN relaxed, in holes that a learned potential proposed or in an atom's place. That cell is fixed, and has 144 sites and 66 k-points. Any of the host's atoms that are gained or lost count at the bulk's energy. The clean boundary has the same cutoffs and k-points.", "method_of_the_resistance": "Landauer transmission at zero bias between two semi-infinite perfect crystals, from plane-wave PAW DFT in our DFT code, in r²SCAN, PBEsol and LAK (the meta-GGA of Lebeda, Aschebrock and Kümmel), all on one structure. The junction's potential comes from a slab of 400 atoms, with about 15 Å or more of each crystal, k-points that span 38 Å or more, a Gaussian smearing of 0.1 eV and no search for lower electronic states. Each crystal's potential comes from a bulk run of its own. The plane waves fade out smoothly around 540 eV in r²SCAN, 510 eV in PBEsol and 570 eV in LAK. The conductance per area, G, is averaged over the electrons' energies at 300 K, with the atoms at rest, and is summed over 50 inequivalent k-points in r²SCAN, on a fixed mesh of 12×8. With G₁ and G₂ the perfect crystals' ballistic conductances, the specific resistance is 1/G − (1/G₁ + 1/G₂)/2, a formula that takes the arriving electrons' directions to be randomised. 1 fΩ m² is 10⁻¹⁵ Ω m². The junction is one boundary of the periodic cell, cut midway to the next on each side, and not relaxed again. The program's second, refined self-consistent run was left out.", "structure_found_by": "The clean boundary is the lowest that r²SCAN relaxed after a search on learned potentials. The learned potential PET-MAD relaxed one C atom in each of 159 of the boundary's holes, which gave 101 unlike sites that lie within 4 Å of its plane and beside a disturbed atom. This series takes that potential's three lowest, and others spread evenly over its ranks. This one was number 42 from the lowest, and r²SCAN relaxed it, with no annealing. The guests repeat with the cell.", "tests": "For three lone O and C atoms at such boundaries in Ru and Cu, finer meshes at the boundary changed the segregation energy by at most 0.025 eV (2.5%). A finer sum over k-points, with 15 Å of each crystal in place of 11, changed the added resistance by at most 3% of itself. Thicker grains weren't tested with a guest. Without one, grains about 1.7 times as thick changed the resistance by 7% in MoSi2, by 4% in Cu and by under 2% in seven other conductors. On 15 ordered grain boundaries in 11 conductors, 25 Å of each crystal in the slab changed the resistance by at most 0.5%. As a second code, SIESTA with TBtrans repeated 21 of our smaller general boundaries and faults in PBEsol, on the same structures and by the same formula. Of those, 9 had guests, and all were drawn at random. Our DFT code's whole resistance differed from SIESTA's by a median 0.9%, and by at most 19%.", "lab_check": "We found no usable measurement of what a known amount of an impurity adds to a boundary's resistance. On elemental metals' clean boundaries this method missed its lab check, as in earlier studies, since real polycrystals resisted up to several times as much. These energies haven't been compared with measurements.", "geometry": {"chosen": "At random, from the boundaries with unlike planes on the two sides that fit a small periodic cell, are turned by over 15° and lie over 10° from a symmetric one. It stands for a general boundary, but isn't a draw from a real film's.", "lower grain": {"plane": "(10 -9 -1 7)", "along_x": "[-1 -4 5 -3]"}, "upper grain": {"plane": "(5 -11 6 7)", "along_x": "[-4 -1 5 -3]"}, "disorientation_deg": 22, "that_smallest_equivalent_rotation's_axis_from_the_boundary's_normal_deg": 68, "largest_strain_of_either_grain_in_the_plane_percent": 0.0, "r²SCAN_lattice_constants_A": [2.704, 2.704, 4.262]}, "doubts": ["Some of these results are doubtful; see the notes after them."], "guests_per_nm2": 0.84, "segregation_energy_eV": {"r²SCAN": -0.75, "PBEsol": -0.76, "RPBE": -0.64}, "resistance": {"r²SCAN": {"specific_resistance_fOhm_m2": 0.697, "conductance_per_fOhm_m2": 0.7542, "perfect_crystal's_ballistic_conductance_per_fOhm_m2": {"lower grain": 1.57, "upper grain": 1.61}, "percent_of_channels_reflected": {"lower grain": 52.0, "upper grain": 53.1}, "percent_that_must_reflect_for_want_of_a_channel_at_the_same_wavevector_of_this_cell": {"lower grain": 2.0, "upper grain": 4.0}, "change_in_the_resistance_on_every_other_k_point_percent": 0.0}, "PBEsol": {"specific_resistance_fOhm_m2": 0.701, "conductance_per_fOhm_m2": 0.7496, "perfect_crystal's_ballistic_conductance_per_fOhm_m2": {"lower grain": 1.56, "upper grain": 1.6}, "percent_of_channels_reflected": {"lower grain": 52.0, "upper grain": 53.1}, "percent_that_must_reflect_for_want_of_a_channel_at_the_same_wavevector_of_this_cell": {"lower grain": 2.0, "upper grain": 5.0}, "change_in_the_resistance_on_every_other_k_point_percent": 0.0}, "LAK": {"specific_resistance_fOhm_m2": 0.7, "conductance_per_fOhm_m2": 0.7532, "perfect_crystal's_ballistic_conductance_per_fOhm_m2": {"lower grain": 1.57, "upper grain": 1.61}, "percent_of_channels_reflected": {"lower grain": 52.1, "upper grain": 53.3}, "percent_that_must_reflect_for_want_of_a_channel_at_the_same_wavevector_of_this_cell": {"lower grain": 2.0, "upper grain": 4.0}, "change_in_the_resistance_on_every_other_k_point_percent": 0.2}}, "its_range_across_methods_as_percent_of_their_mean": 0.7, "resistivity_that_one_such_boundary_across_a_line_every_10_nm_would_add_uOhm_cm": {"r²SCAN": 6.97, "PBEsol": 7.01, "LAK": 7.0}, "the_clean_boundary": {"r²SCAN_energy_J_m2": 2.03, "specific_resistance_fOhm_m2": {"r²SCAN": 0.662, "PBEsol": 0.668, "LAK": 0.664}}, "added_resistance": {"fOhm_m2": {"r²SCAN": 0.034, "PBEsol": 0.034, "LAK": 0.036}, "as_percent_of_the_clean": {"r²SCAN": 5.2, "PBEsol": 5.1, "LAK": 5.4}, "agreement": "Every method has the resistance rise.", "fOhm_m2_on_every_other_k_point": {"r²SCAN": 0.037, "PBEsol": 0.036, "LAK": 0.038}}, "the_boundary": {"about": "In r²SCAN, against the perfect crystal with as many atoms. An atom is disturbed if its dozen or so nearest neighbours lie, as a root mean square, over 0.26 Å from their places on either side. Those counts, the distances and the holes are of the host's atoms alone. A guest's neighbours reach to 1.25 times its shortest bond to another element, allowing for the atoms' sizes.", "guests": [{"height_over_the_boundary's_plane_A": -3.1, "neighbours_A": [["Ru", 1.93], ["Ru", 2.02], ["Ru", 2.08], ["Ru", 2.1], ["Ru", 2.11]], "Voronoi_volume_A3": 9.6, "Bader_charge_e": -0.77}], "the_guest_in_the_bulk": {"sort": "an added atom", "neighbours_A": [["Ru", 2.0], ["Ru", 2.0], ["Ru", 2.0], ["Ru", 2.0], ["Ru", 2.0], ["Ru", 2.0]], "Voronoi_volume_A3": 8.0, "Bader_charge_e": -0.9}, "farthest_that_a_host_atom_moved_A": 0.89, "with_the_guests": {"repeat's_area_A2": 118.5, "excess_volume_A3_per_A2": 0.33, "disturbed_atoms_per_nm2": 35.4, "thickness_of_their_layer_A": 7.5, "change_in_pairs_within_3.24_A_per_nm2": {"Ru–Ru": -13.5}, "shortest_distances_A": {"Ru–Ru": {"here": 2.39, "in_the_bulk": 2.64}}, "roomiest_hole's_distance_to_its_atoms_A": {"here": 2.14, "in_the_bulk": 1.89}}, "clean": {"repeat's_area_A2": 118.5, "excess_volume_A3_per_A2": 0.27, "disturbed_atoms_per_nm2": 32.1, "thickness_of_their_layer_A": 5.0, "change_in_pairs_within_3.24_A_per_nm2": {"Ru–Ru": -13.5}, "shortest_distances_A": {"Ru–Ru": {"here": 2.38, "in_the_bulk": 2.64}}, "roomiest_hole's_distance_to_its_atoms_A": {"here": 2.12, "in_the_bulk": 1.89}}}, "structure": {"repeat_in_the_plane_A": [[8.3278, 0.0, 0.0], [3.4715, 14.2352, 0.0]], "lower_crystal": {"fills_the_heights_below_A": 0.0, "vectors_A": [[-8.3278, 0.0, 0.0], [-3.4715, -14.2352, 0.0], [-2.1951, 1.5626, 0.2277]], "atoms_A": [["Ru", 7.543, 6.262, -2.372], ["Ru", 6.891, 5.02, -0.133]]}, "atoms_between_A": [["Ru", 4.885, 9.257, 0.127], ["Ru", 4.687, 6.598, 0.139], ["Ru", 2.712, 10.8, 0.338], ["Ru", 2.496, 8.169, 0.339], ["Ru", 8.653, 9.715, 0.472], ["Ru", 8.86, 12.348, 0.573], ["Ru", 6.447, 11.296, 0.77], ["Ru", 6.646, 13.908, 0.816], ["Ru", 4.224, 12.837, 1.021], ["Ru", 0.987, 1.23, 1.064], ["Ru", 6.922, 0.147, 1.26], ["Ru", 7.133, 2.778, 1.323], ["Ru", 4.718, 1.721, 1.454], ["Ru", 4.929, 4.335, 1.483], ["Ru", 2.508, 3.279, 1.727], ["Ru", 2.706, 5.941, 1.764], ["Ru", 8.846, 7.467, 1.914], ["Ru", 8.647, 4.848, 1.953], ["Ru", 6.644, 9.017, 2.066], ["Ru", 6.451, 6.372, 2.083], ["Ru", 4.257, 8.007, 2.382], ["Ru", 4.449, 10.644, 2.42], ["Ru", 10.376, 9.544, 2.622], ["Ru", 8.199, 11.042, 2.751], ["Ru", 10.625, 12.185, 2.78], ["Ru", 8.47, 13.792, 2.861], ["Ru", 6.006, 12.688, 3.051], ["Ru", 2.752, 1.053, 3.097], ["C", 8.411, 8.99, 3.162], ["Ru", 0.375, -0.013, 3.381], ["Ru", 8.908, 2.607, 3.439], ["Ru", 6.67, 4.228, 3.563], ["Ru", 6.507, 1.591, 3.621], ["Ru", 4.479, 5.726, 3.677], ["Ru", 4.274, 3.077, 3.699], ["Ru", 2.087, 4.686, 4.012], ["Ru", 2.266, 7.34, 4.053], ["Ru", 8.196, 6.324, 4.263], ["Ru", 6.051, 7.701, 4.263], ["Ru", 6.153, 10.388, 4.284], ["Ru", 3.738, 9.436, 4.677], ["Ru", 4.133, 12.012, 4.836], ["Ru", 7.871, 12.375, 4.837], ["Ru", 10.232, 13.624, 5.012], ["Ru", 8.384, 9.188, 5.079], ["Ru", 4.503, 0.821, 5.235], ["Ru", 5.659, 13.996, 5.392], ["Ru", 2.364, 2.341, 5.434], ["Ru", 10.128, 11.105, 5.555], ["Ru", 8.378, 4.102, 5.606], ["Ru", 8.206, 1.383, 5.796], ["Ru", 5.996, 3.133, 5.824], ["Ru", 3.933, 4.468, 5.833], ["Ru", 4.085, 7.136, 5.86], ["Ru", 6.307, 5.767, 6.173], ["Ru", 1.561, 6.238, 6.278], ["Ru", 5.979, 8.9, 6.351], ["Ru", 6.387, 11.449, 6.606], ["Ru", 2.142, 8.76, 6.677], ["Ru", 8.495, 13.025, 7.071], ["Ru", 3.999, 10.6, 7.11], ["Ru", 1.902, 3.925, 7.327], ["Ru", 8.089, 7.907, 7.363], ["Ru", 5.881, 1.223, 7.373], ["Ru", 4.604, 13.12, 7.535], ["Ru", 3.282, 0.646, 7.717], ["Ru", 8.69, 10.53, 7.766], ["Ru", 7.733, 3.019, 7.882], ["Ru", 3.803, 5.633, 7.916], ["Ru", 4.332, 8.178, 8.209], ["Ru", 10.617, 12.268, 8.231], ["Ru", 8.304, 5.527, 8.24], ["Ru", 4.055, 3.032, 8.406], ["Ru", 6.328, 9.842, 8.659], ["Ru", 7.924, 0.564, 8.711], ["Ru", 1.939, 7.252, 8.796], ["Ru", 5.974, 4.746, 8.95], ["Ru", 6.929, 12.379, 8.99], ["Ru", 2.571, 9.802, 9.16], ["Ru", 1.601, 2.259, 9.248], ["Ru", 6.529, 7.306, 9.427], ["Ru", 8.951, 14.016, 9.494], ["Ru", 4.55, 11.498, 9.676], ["Ru", 2.19, 4.817, 9.733], ["Ru", 6.144, 2.289, 9.87], ["Ru", 8.512, 8.974, 9.888], ["Ru", 5.242, 14.019, 10.059], ["Ru", 4.154, 6.515, 10.249], ["Ru", 9.149, 11.519, 10.298], ["Ru", 8.124, 3.953, 10.355], ["Ru", 3.75, 1.464, 10.554], ["Ru", 4.791, 9.037, 10.622], ["Ru", 8.742, 6.488, 10.778], ["Ru", 11.13, 13.195, 10.784], ["Ru", 4.394, 3.978, 10.972], ["Ru", 6.764, 10.726, 11.073], ["Ru", 8.328, 1.473, 11.21], ["Ru", 2.382, 8.199, 11.3], ["Ru", 7.413, 13.244, 11.483], ["Ru", 6.35, 5.671, 11.485], ["Ru", 3.028, 10.741, 11.69], ["Ru", 1.975, 3.17, 11.717], ["Ru", 6.985, 8.202, 11.904], ["Ru", 5.926, 0.685, 11.963], ["Ru", 5.005, 12.415, 12.174], ["Ru", 2.618, 5.713, 12.194], ["Ru", 6.581, 3.201, 12.377], ["Ru", 8.946, 9.904, 12.406], ["Ru", 2.191, 0.687, 12.591], ["Ru", 4.586, 7.406, 12.686], ["Ru", 9.611, 12.433, 12.82], ["Ru", 8.543, 4.896, 12.883], ["Ru", 4.162, 2.382, 13.075], ["Ru", 5.236, 9.945, 13.083], ["Ru", 9.181, 7.428, 13.294], ["Ru", 11.583, 14.125, 13.312], ["Ru", 4.816, 4.908, 13.506], ["Ru", 7.207, 11.626, 13.567], ["Ru", 8.767, 2.411, 13.738], ["Ru", 2.826, 9.116, 13.788], ["Ru", 7.859, 14.151, 13.976], ["Ru", 6.783, 6.606, 14.003], ["Ru", 3.48, 11.643, 14.195], ["Ru", 2.411, 4.098, 14.24], ["Ru", 7.429, 9.139, 14.429], ["Ru", 6.358, 1.598, 14.464], ["Ru", 3.055, 6.634, 14.667], ["Ru", 5.451, 13.329, 14.689], ["Ru", 7.008, 4.124, 14.879], ["Ru", 9.399, 10.829, 14.918], ["Ru", 2.634, 1.618, 15.098], ["Ru", 5.025, 8.328, 15.16], ["Ru", 10.052, 13.352, 15.333], ["Ru", 8.976, 5.815, 15.375], ["Ru", 5.676, 10.855, 15.576], ["Ru", 4.604, 3.309, 15.598]], "upper_crystal": {"fills_the_heights_above_A": 15.698, "vectors_A": [[-8.3278, 0.0, 0.0], [-3.4715, -14.2352, 0.0], [-4.3766, -2.5046, 0.2277]], "atoms_A": [["Ru", 11.158, 9.114, 13.782], ["Ru", 9.628, 8.344, 15.793]]}}, "notes_on_the_results": {"doubts": ["The host has changed its form, which the added resistance includes. With the guests taken out again, r²SCAN relaxes it to 0.03 eV a repeat above the clean form, where it has 0.641 fΩ m² against the clean form's 0.662.", "In LAK: a crystal's potential in the slab strays from its bulk's by over 0.15 eV somewhere, so the slab may be too short."]}, "run_times": ["relaxations of the guest in the boundary's holes, on the learned potential PET-MAD (272 atoms): 782 s on 32 vCPUs (Intel Xeon).", "r²SCAN relaxation of the boundary with its guest, in our DFT code (272 atoms): 26 s on one H200.", "r²SCAN single points of the grains' perfect crystals, in our DFT code, 2 runs (2 atoms): 7 to 12 s each on one H200.", "r²SCAN relaxation of the clean boundary, in our DFT code (270 atoms): 11 s on one H200.", "relaxations of the guest in the perfect crystal's holes, on the learned potential PET-MAD (145 atoms): 63 s on 16 vCPUs (Intel Xeon).", "r²SCAN relaxation of the guest in the perfect crystal, in our DFT code, 3 runs (144 to 145 atoms): 190 to 307 s each on 16 vCPUs (AMD EPYC).", "r²SCAN single point of the perfect supercell, in our DFT code (144 atoms): 56 s on 16 vCPUs (AMD EPYC).", "r²SCAN single point of the guest in the perfect crystal, in our DFT code (145 atoms): 96 s on one H200.", "r²SCAN single point of the perfect supercell, in our DFT code (144 atoms): 72 s on one H200.", "PBEsol relaxation of the bulk, in our DFT code (2 atoms): 8 s on 16 vCPUs (AMD EPYC).", "PBEsol single point of the guest in the perfect crystal, in our DFT code (145 atoms): 54 s on one H200.", "PBEsol single point of the perfect supercell, in our DFT code (144 atoms): 40 s on one H200.", "RPBE relaxation of the bulk, in our DFT code (2 atoms): 9 s on 16 vCPUs (AMD EPYC).", "RPBE single point of the guest in the perfect crystal, in our DFT code (145 atoms): 67 s on one H200.", "RPBE single point of the perfect supercell, in our DFT code (144 atoms): 44 s on one H200.", "r²SCAN single point of the bicrystal with its guests, in our DFT code (272 atoms): 177 s on one H200.", "PBEsol single point of the bicrystal with its guests, in our DFT code (272 atoms): 96 s on one H200.", "PBEsol single points of the grains' perfect crystals, in our DFT code (2 atoms): 11 s on one H200.", "RPBE single point of the bicrystal with its guests, in our DFT code (272 atoms): 96 s on one H200.", "RPBE single points of the grains' perfect crystals, in our DFT code (2 atoms): 26 s on one H200.", "r²SCAN single point of the bicrystal, in our DFT code (270 atoms): 165 s on one H200.", "PBEsol single point of the bicrystal, in our DFT code (270 atoms): 92 s on one H200.", "RPBE single point of the bicrystal, in our DFT code (270 atoms): 92 s on one H200.", "r²SCAN transmission in our DFT code, 3 runs (399 to 400 atoms): 454 to 478 s each on one H200.", "PBEsol transmission in our DFT code, 2 runs (399 to 400 atoms): 405 to 409 s each on one H200.", "LAK transmission in our DFT code, 2 runs (399 to 400 atoms): 502 to 567 s each on one H200.", "r²SCAN relaxation of the boundary with its guests taken out again, in our DFT code (270 atoms): 25 s on one H100."]}